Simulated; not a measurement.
{"formula": "Ca2Ag2In3", "space_group": "C2/m", "property": "orbital make-up of the electronic states", "method": {"name": "r²SCAN, with Löwdin's projections of the states", "program": "our DFT code", "known_error": "In our tests on 61 crystals, our DFT code and VASP agreed within 0.05 eV on a centre and 1 point on a share nine times in ten, but another choice of orbitals often changes a share by 10 to 60% of itself, and typically moves a centre by 0.1 eV, or by 0.3 for an early metal's d and 0.7 for a metal's p."}, "notes": ["Our DFT code projects the states on free atoms' orbitals, made orthogonal by Löwdin's method, and our own script averages over energy, so counts and shares are approximate.", "A shell's centre is the mean energy of the middle 80% of its filled states, over all its element's atoms, and its marks are the means around their 10% and 90% points. Its count includes its share of the bonds, so a formally empty shell has one too.", "Energies are from the Fermi level, and states are counted down to −12 eV, or −17 for In 5s and In 5p. A shell may have gaps between its marks, so its centre is a mean and needn't be a level. Weight in a distant band can pull a mark far out, and the centre too.", "Densities of states are of both spins, and are converged to about 5%, except beside narrow peaks and in dips. Those at the Fermi level are averaged over about 0.1 eV, so beside a steep edge they take in its tail.", "The rest of the states lies in shells that aren't named, such as most elements' outer s, or in no orbital, as between the atoms. Most metals' empty p shells aren't projected on, so their neighbours' counts and shares take in part of that weight.", "The empty d shell of Ca is projected on for the shares, and not for the counts.", "The d shell of Ca is wide enough to take in part of the neighbours' states, so its weight at the Fermi level can be too high.", "These states are calculated without spin–orbit coupling, which would split In 5p."], "structure": {"cell": {"a": 10.968, "b": 4.601, "c": 7.591, "beta": 115.78}, "sites": [["Ca", "4i", 0.3536, 0, 0.2201], ["Ag", "4i", 0.3626, 0, 0.7911], ["In", "2a", 0, 0, 0], ["In", "4i", 0.1204, 0, 0.4443]], "relaxed_in": "r²SCAN", "starting_structure": "a calculated one from the Alexandria database"}, "values": {"filled_shells": {"Ag 4d": {"electrons_per_atom": 9.8, "centre_eV": -5.34, "lower_mark_eV": -5.9, "upper_mark_eV": -4.7}, "In 5s": {"electrons_per_atom": 1.3, "centre_eV": -5.64, "lower_mark_eV": -8.1, "upper_mark_eV": -1.6}, "In 5p": {"electrons_per_atom": 2.7, "centre_eV": -2.54, "lower_mark_eV": -6.3, "upper_mark_eV": -0.4}}, "states_at_the_fermi_level_per_eV_per_atom": 0.41, "mean_states_per_eV_per_atom_in_ranges_from_the_fermi_level": {"−1.5 to 0 eV": 0.42, "−0.3 to 0 eV": 0.41, "0 to 0.3 eV": 0.43, "0 to 1.5 eV": 0.44}, "shares_at_the_fermi_level_percent": {"In 5p": 45, "Ca 3d": 30, "In 5s": 6, "Ag 4d": 3, "the rest": 15}, "states_at_the_fermi_level_per_eV_per_atom_of_its_element": {"Ca 3d": 0.43, "Ag 4d": 0.047, "In 5s": 0.061, "In 5p": 0.43}}, "ground_state": {"method": "r²SCAN", "program": "our DFT code", "energy_above_hull_meV_per_atom": 62, "magnetic_order": "none"}, "notes_on_the_results": {"notes": ["Within 1.5 eV of the Fermi level the density of states, per eV and atom and averaged over about 0.1 eV, is highest (0.51) at −0.75 eV. Within 1.5 eV of the Fermi level it is lowest (0.33) at −1.35 eV."]}, "run_times": {"this_property": ["Our DFT code, r²SCAN single point with density of states, 2 runs (7 atoms, 9×9×9 k-mesh, 17×17×17 k-mesh for the density of states): 60 to 64 s each on 16 vCPUs (AMD EPYC).", "Of these, the runs added for the analysis of the shells (methods run: r²SCAN) used 17 vCPU-minutes.", "Of these, the runs added for the analysis of the Fermi level (methods run: r²SCAN) used 16 vCPU-minutes.", "A calculation may also rest on runs that weren't added for it."]}}